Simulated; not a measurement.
{"formula": "FeCl2", "space_group": "C2/m", "property": "phonon spectrum", "method": {"name": "harmonic phonons by finite displacements in r²SCAN+U+rVV10", "program": "Our DFT code for the forces and phonopy 4.13 for the interpolation, with our own scripts for the force constants and sums", "known_error": "In our tests of r²SCAN, 11 of 136 crystals with a measured structure had an imaginary mode, and in 7 crystals whose lowest mode was at 20i to 73i cm⁻¹, VASP's lay within 9 cm⁻¹ of it."}, "notes": ["The force constants are from frozen waves at 6 distinct wavevectors, on a superlattice that is at least 7 Å across.", "The LO–TO splitting is from Born charges and ε∞ found by perturbation theory in our DFT code with PBEsol+U, on the crystal as relaxed in PBEsol+U, with a U of 3.5 eV on Fe, so the longitudinal modes and the highest frequency are less sure than the rest.", "The optical frequencies at Γ are without the shift of the longitudinal modes.", "The zone's boundary is listed only where a wave doubles the cell.", "The dispersion's lines are in the reciprocal axes of the conventional cell, and run from Γ up to the wave that doubles the primitive cell. A point with * is interpolated, which is least sure for the lowest branches, and can make a real mode imaginary. At ζ = 0 the longitudinal modes have their shift for that direction. On a superlattice under 10 Å across, a low mode with * can be off by half or more, as one was in our test of HfVGe.", "A negative frequency is an imaginary one.", "Wavevectors q are in the reciprocal axes of the conventional cell.", "The remaining notes are on the crystal's structure and ground state.", "In our tests on five chlorides and bromides, the gap in r²SCAN with a U was up to 1.5 eV too narrow.", "r²SCAN+U+rVV10 can choose the wrong magnetic order, or give one to a crystal that really has none.", "With a U, an order of the d orbitals can distort a crystal far more than it really does."], "caution": "Some of these results are doubtful; see the notes after them.", "structure": {"cell": {"a": 6.283, "b": 3.543, "c": 5.809, "beta": 90.01}, "sites": [["Fe", "2a", 0, 0, 0], ["Cl", "4i", 0.3343, 0, 0.7622]], "relaxed_in": "r²SCAN+U+rVV10 (U = 2.5 eV on Fe)", "starting_structure": "a calculated one from the Materials Project"}, "values": {"has_imaginary_modes": true, "most_imaginary_frequency_cm-1": -179, "most_imaginary_at": "q = (1, 0, 0)", "highest_frequency_cm-1": 299, "optical_frequencies_at_gamma_cm-1": [117, 159, 194, 196, 251, 269], "highest_longitudinal_frequency_at_gamma_cm-1": 295, "frequencies_at_zone_boundary_cm-1": {"q = (1, 0, 0)": [-179, 92, 110, 157, 180, 207, 231, 248, 278], "q = (1, 0, 1/2)": [-167, 86, 108, 154, 177, 204, 234, 253, 272], "q = (0, 0, 1/2)": [26, 27, 55, 108, 154, 196, 199, 241, 299], "q = (1/2, 1/2, 1/2)": [94, 105, 146, 153, 189, 214, 239, 250, 274], "q = (1/2, 1/2, 0)": [97, 107, 138, 157, 188, 217, 240, 248, 277]}, "dispersion_cm-1": {"(ζ, 0, 0)": {"ζ = 0": [0, 0, 0, 117, 159, 194, 251, 263, 290], "ζ = 1/4*": [-72, 18, 62, 113, 172, 199, 248, 255, 290], "ζ = 1/2*": [-130, 46, 110, 114, 197, 205, 234, 243, 288], "ζ = 3/4*": [-167, 77, 110, 145, 196, 207, 226, 244, 283], "ζ = 1": [-179, 92, 110, 157, 180, 207, 231, 248, 278]}, "(0, ζ, 0)": {"ζ = 0": [0, 0, 0, 117, 159, 196, 251, 269, 274], "ζ = 1/4*": [45, 67, 112, 165, 172, 213, 241, 242, 280], "ζ = 1/2*": [75, 127, 147, 172, 183, 212, 240, 243, 271], "ζ = 3/4*": [-80, 129, 136, 147, 182, 215, 227, 251, 255], "ζ = 1": [-179, 92, 110, 157, 180, 207, 231, 248, 278]}, "(0, 0, ζ)": {"ζ = 0": [0, 0, 0, 117, 159, 194, 197, 251, 288], "ζ = 1/8*": [9, 10, 21, 116, 158, 194, 197, 249, 290], "ζ = 1/4*": [18, 19, 38, 113, 156, 195, 198, 245, 294], "ζ = 3/8*": [24, 25, 50, 110, 155, 196, 199, 242, 298], "ζ = 1/2": [26, 27, 55, 108, 154, 196, 199, 241, 299]}}, "density_of_states": {"bin_width_cm-1": 20, "percent_of_modes": [0, 1, 3, 5, 5, 6, 6, 11, 6, 7, 9, 12, 12, 9, 2], "percent_imaginary": 5.0}, "mean_frequency_cm-1": null, "zero_point_energy_meV_per_atom": null, "vibrational_entropy_J_per_K_mol_atoms": null, "isochoric_heat_capacity_J_per_K_mol_atoms": null}, "ground_state": {"method": "r²SCAN+U+rVV10", "program": "our DFT code", "energy_above_hull_meV_per_atom": 0, "magnetic_order": "antiferromagnetic"}, "notes_on_the_results": {"notes": ["There are imaginary modes at 2 of the 6 wavevectors that were calculated. The lowest calculated mode is 179i cm⁻¹ at the zone-boundary point q = (1, 0, 0). It has 100% of its kinetic energy on Cl, and moves the atoms mostly along b. Cl moves furthest. So the crystal would distort at 0 K, unless zero-point motion prevents it. Heat can make such a structure stable, which harmonic phonons can't show.", "The sums over the modes don't count as values, since they need every mode to be real. With every imaginary mode, which is 5.0% of all, taken as a real one of the same size, the sums over the zone give a mean frequency of 176 cm⁻¹, a zero-point energy of 32.7 meV per atom, and at 298 K an entropy of 32.7 and a heat capacity of 23.3 J/(K·mol of atoms).", "In a magnet with a gap, an imaginary mode of over half the spectrum's highest frequency may mean that the electrons' calculated state is itself unstable, or nearly so, to another order of charges or orbitals. Its size may then be far off, and it needn't show that the real crystal distorts.", "The forces are those of its calculated antiferromagnetic order at 0 K.", "Its d or f orbitals are ordered, and how its modes split depends on which of their states the search found.", "The remaining notes are on the crystal's structure and ground state.", "The crystal's relaxation began in space group P-3m1 with 3 atoms in the primitive cell, and didn't keep that symmetry.", "Learned potentials relaxed some other structures of this formula and put them higher, and DFT didn't calculate them, so one may still be lower."]}, "run_times": {"this_property": ["Our DFT code, r²SCAN+U+rVV10 single point, 13 runs (6 atoms, 128 k-points, spin-polarised): 15 to 61 s each on 4 vCPUs (AMD EPYC), summing to 8.1 min.", "Our DFT code, r²SCAN+U+rVV10 single point, 20 runs (12 atoms, 64 k-points, spin-polarised): 14 to 67 s each on 16 vCPUs (AMD EPYC), summing to 8.8 min.", "Our DFT code, PBEsol+U single point, 4 runs (6 atoms, spin-polarised): from 7 s (42 k-points, light settings) to 14 s (80 k-points) on 4 vCPUs (AMD EPYC), summing to 37 s.", "Our DFT code, PBEsol+U search for the lowest filling of the orbitals, 2 runs (6 atoms, spin-polarised, light settings): 6 s (16 k-points) and 23 s (30 k-points) on 4 vCPUs (AMD EPYC).", "Our DFT code, PBEsol+U relaxation, 2 runs (6 atoms, spin-polarised): 15 s (64 k-points, 2 steps) and 45 s (80 k-points, 9 steps) on 4 vCPUs (AMD EPYC).", "Our DFT code, PBEsol+U relaxation (6 atoms, 288 k-points, spin-polarised, 2 steps): 16 s on 16 vCPUs (AMD EPYC).", "Our DFT code, PBEsol+U single point with band energies, 2 runs (6 atoms, 288 k-points, spin-polarised): 9 s (bands at 58 k-points) and 16 s (bands at 230 k-points) on 16 vCPUs (AMD EPYC).", "Our DFT code, PBEsol+U DFPT permittivity and Born charges with their ground state (6 atoms, 128 k-points, 512-point k-mesh for the field's response in a reduced basis, 1,296-point k-mesh for the sum of the electric susceptibility, spin-polarised): 2.9 min on 16 vCPUs (AMD EPYC).", "phonopy, phonon spectrum and thermal properties from given force constants (3 atoms): 2 s on 4 vCPUs (AMD EPYC).", "phonopy, phonon density of states from given force constants (3 atoms): 2 s on 4 vCPUs (AMD EPYC).", "phonopy, phonon dispersion from given force constants (3 atoms): 2 s on 4 vCPUs (AMD EPYC).", "Together these used 4.0 vCPU-hours."]}}